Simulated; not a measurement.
{"formula": "EuIr2P2", "space_group": "P3_221", "property": "band gap", "method": {"name": "HSE06, without phonons or spin–orbit coupling", "program": "our DFT code", "known_error": "In our tests on three rock-salt chalcogenides of divalent europium, HSE06's gap was 1 to 1.5 eV narrower than the measured one, and we have no test on its other compounds."}, "notes": ["Whether the gap is direct is judged in the zone of the magnetic cell, which is twice as large as the crystal's primitive cell and folds its bands.", "With divalent europium this gap depends on the code: VASP's is usually about 0.3 eV narrower than our DFT code's.", "HSE06 with spin–orbit coupling isn't set up here for magnets.", "Spin–orbit coupling, which is left out, may change this gap.", "The remaining notes are on the crystal's structure and ground state.", "r²SCAN can make the volume of a compound of divalent Eu 5% too small.", "r²SCAN puts europium's filled 4f states too high, so the real gap may be much wider than r²SCAN's.", "The ground state's band edges weren't searched for again with spin–orbit coupling, so its gap with that may be too wide. The ground state's two gaps alone don't show whether spin–orbit coupling has inverted the bands.", "r²SCAN can choose the wrong magnetic order, or give one to a crystal that really has none."], "structure": {"cell": {"a": 6.679, "c": 7.08}, "sites": [["Eu", "3a", 0.3964, 0, "2/3"], ["Ir", "3a", 0.8687, 0, "2/3"], ["Ir", "3b", 0.4882, 0, "1/6"], ["P", "6c", 0.1194, 0.7797, 0.0433]], "relaxed_in": "r²SCAN", "starting_structure": "a calculated one from the Materials Project"}, "values": {"band_gap_eV": 0.7, "gap_type": "direct", "least_direct_gap_eV": 0.7, "band_gap_with_spin_orbit_eV": null}, "ground_state": {"method": "r²SCAN", "program": "our DFT code", "energy_above_hull_meV_per_atom": 0, "band_gap_eV": 0.29, "band_gap_with_spin_orbit_eV": 0.17, "magnetic_order": "antiferromagnetic"}, "run_times": {"this_property": ["Our DFT code, HSE06 single point with band energies, 4 runs (30 atoms, 18 k-points, spin-polarised): from 5.4 min (bands at 10 k-points) to 5.8 min (bands at 15 k-points) on 32 vCPUs (AMD EPYC), summing to 23 min.", "Our DFT code, PBEsol+U single point (30 atoms, 9 k-points, spin-polarised): 40 s on 4 vCPUs (AMD EPYC).", "Our DFT code, HSE06 single point (30 atoms, 18 k-points, spin-polarised): 19 min on 16 vCPUs (AMD EPYC).", "Together these used 17 vCPU-hours."]}}